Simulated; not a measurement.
{"formula": "KLa(SO4)2·H2O", "space_group": "P3_221", "property": "spin–orbit splittings at the band edges", "method": {"name": "r²SCAN with spin–orbit coupling", "program": "dft", "known_error": "In our tests on 11 semiconductors with no atom heavier than tellurium, r²SCAN's split-off energies were typically 5% under the measured ones (in Carrier and Wei, arXiv:cond-mat/0403409), while its gaps are usually too narrow, and its spin splittings have had only one test against measurement (Sakano et al., arXiv:1205.3005)."}, "notes": ["The bands, and so the gap, were made self-consistent with spin–orbit coupling, with no atom moved.", "Coordinates of k are in the reciprocal axes of the conventional cell.", "The remaining notes are on the crystal's structure and ground state.", "The gap in r²SCAN is typically 20 to 30% too narrow, by our tests."], "values": {"r²SCAN_gap_without_the_coupling_eV": 5.32, "r²SCAN_gap_with_the_coupling_eV": 5.24, "valence_top_at": "near k = (0, 0, 0.08)", "conduction_bottom_at": "K", "valence_spin_splitting_meV": 2, "valence_spin_splitting_coefficient_α_eV_Å": "under 0.05", "conduction_spin_splitting_meV": 8}, "structure": {"cell": {"a": 7.206, "c": 13.243}, "sites": [["K", "3a", 0.4488, 0, "2/3"], ["La", "3b", 0.4364, 0, "1/6"], ["H", "6c", 0.041, 0.955, 0.4576], ["S", "6c", 0.0043, 0.4418, 0.592], ["O", "3b", 0.0819, 0, "1/6"], ["O", "6c", 0.1143, 0.6239, 0.6631], ["O", "6c", 0.1197, 0.3689, 0.0102], ["O", "6c", 0.1376, 0.6132, 0.143], ["O", "6c", 0.1601, 0.4138, 0.5305]], "relaxed_in": "r²SCAN", "starting_structure": "a calculated one from the Materials Project"}, "ground_state": {"method": "r²SCAN", "program": "dft", "energy_above_hull_meV_per_atom": 8, "magnetic_order": "none"}, "notes_on_the_results": {"notes": ["Without the coupling, neither edge is a threefold level that lies clear of the other bands, so no split-off energy is given.", "Spins at the valence edge: the band's two branches lie 2.3 meV apart. The edge lies 0.040 Å⁻¹ from Γ, where time reversal makes them meet, and under 1 meV higher than the band there. Near Γ they have no splitting that is linear in k, or one with a coefficient under 0.05 eV Å. The fit gives about 0.028, which is too small to be resolved here.", "Spins at the conduction edge: the band's two branches lie 7.6 meV apart. The edge is a valley away from the k-points at which time reversal makes them meet, so it has no linear coefficient."]}, "run_times": {"this_property": ["r²SCAN+SOC single point with band energies (45 atoms, 36 k-points, with a search for the band edges over many further k-points): 2.5 min on 16 vCPUs (AMD EPYC)."]}}